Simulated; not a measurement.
{"formula": "CrPt8", "space_group": "I4/mmm", "property": "magnetic moments under pressure", "method": {"name": "r²SCAN, from cells of slightly less and more volume with the shape and atoms relaxed, at 0 K", "program": "dft", "known_error": "In our tests of r²SCAN on three strongly magnetic metals, the net moment's fall with pressure was within 12% of the measured one in two of them, but three times too small in YFe₂, and in 29 crystals whose d ln m/d ln V was 1 or more, another meta-GGA found no magnetic order in half, and typically differed by a factor of two in the rest."}, "notes": ["The values leave out spin–orbit coupling.", "The remaining notes are on the crystal's structure and ground state.", "r²SCAN can give a metal moments that are too large, or that the real one lacks, and can choose the wrong order."], "values": {"log_moment_slope_with_log_volume": 2.05, "hydrostatic_bulk_modulus_GPa": 256}, "structure": {"cell": {"a": 8.328, "c": 3.906}, "sites": [["Cr", "2a", 0, 0, 0], ["Pt", "8h", 0.3371, 0.3371, 0], ["Pt", "8i", 0.3296, 0, 0]], "relaxed_in": "r²SCAN", "starting_structure": "a calculated one, made by putting other elements into a structure from the Materials Project or the Crystallography Open Database and relaxing it with the learned potential PET-OMat"}, "ground_state": {"method": "r²SCAN", "program": "dft", "energy_above_hull_meV_per_atom": 0, "magnetic_order": "ferromagnetic"}, "notes_on_the_results": {"notes": ["With 2% less and more volume (steps of 0.02 in ln V), and the shape and atoms relaxed, in the same magnetic order, the pressure changes by +5.40 and −4.84 GPa, which is a bulk modulus of 256 GPa. Each 1% of volume changes a by 0.33% and c by 0.34%.", "The integral of the spin density's size, which is 0.44 μB per atom, changes by −3.87% when squeezed and by +4.31% when stretched, so d ln m/d ln V is 2.05. The net moment changes by +0.026 and −0.040 μB per formula unit."]}, "run_times": {"this_property": ["r²SCAN relaxation in a fixed cell, 7 runs (9 atoms, 648 k-points, spin-polarised): from 17 s to 23 s (both of those: 2 steps) on 16 vCPUs (AMD EPYC), summing to 2.3 min."]}}